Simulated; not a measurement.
{"material": "Immm Ti₃B₄(001) on Pnma GeSe(100)", "family": "metals on semiconductors and insulators", "design": {"substrate": "GeSe", "film": "Ti3B4", "fit": 1}, "method": "One abrupt interface between two stoichiometric slabs in vacuum, at 0 K, with the film strained to the substrate. Indices are on the axes of each space group's standard setting. Each crystal was relaxed beforehand in r²SCAN+rVV10 in VASP. The learned potential PET-MAD ranked its faces and endings, and with D3 chose the arrangement, and but for magnetic metals and some other magnets set the film's thinning and inner displacements and each slab's far face, which DFT holds as they are. r²SCAN+rVV10 in our DFT code (PAW, 480 eV, dipole correction) relaxed up to 6 Å on each side of the interface, and the same atoms of each slab alone, for up to three pairs of endings. The values are those of the pair with the highest work of separation less the cost of its two cuts, which is the potential's less what the bare slabs gain in DFT. Band edges are those of the unstrained bulk crystals in HSE06, plus any spin–orbit shift from r²SCAN in VASP, lined up by the atoms' potentials in each slab's middle, and followed to the interface along any field there.", "check_against_measurements": {"summary": "The barriers were compared with published measurements on 249 pairs, whatever face was measured and with a pair's two barriers related by its measured gap, and were 0.45 eV off for electrons and 0.53 for holes (root mean square), with the largest misses on wide gaps. Their differences between two substrates under one metal beat predicting none, though for electrons only narrowly without the gaps of over 5 eV, but those between two metals on one substrate didn't: they were 0.44 eV off against 0.38, though 70% of those measured at 0.2 eV or more had the right sign. The works were compared with those of 62 pairs, mostly from liquid drops on ceramics or glass and then raised by 28% (the median by which the solid metals' calculated surface energies exceed their liquids' measured surface tensions), and were 0.76 J/m² too high on average, most of all on nitrides, SiC and diamond, and their differences were worse than predicting none (1.04 against 0.54 J/m²). The dipole is unchecked. Where two metals' barriers were calculated to differ by 0.65 eV or more, the measured difference was typically a third of that, so a ranking of metals is the calculation's, and may not hold in real contacts. The 25 electron barriers that were calculated at 0.6 eV or less, with 1.5 eV or more for holes, were 0.5 eV too low on average. About a fifth of the library was added after this comparison: most of its magnets, ordered alloys and semimetals, every crystal of over 24 atoms, and those with Pr, Nd or a noble gas. Eleven electron barriers with those metals, seven of them Cr's, were then 0.77 eV off, or 0.43 without Cr on BN, which was 2.2 eV too low. Three more were stopped unfinished.", "properties": {"electron barrier": {"bar": "missed, with an error in a change of substrate of 0.63 eV, against a bar of 0.40 and 1.31 for predicting no change", "least_change_taken_as_resolved": "0.65 eV"}, "hole barrier": {"bar": "missed, with an error in a change of substrate of 0.80 eV, against a bar of 0.40 and 1.71 for predicting no change", "least_change_taken_as_resolved": "0.8 eV"}}, "failed": {"a barrier's change between two metals on one substrate": "an error of 0.44 eV, against a bar of 0.40 and 0.38 for predicting no change", "work of separation": "an error in a change of 1.04 J/m², against a bar of 0.45 and 0.54 for predicting no change"}}, "known_limit": "Against measurements of liquid metals on crystals with a gap, this method's works of separation did worse than predicting no change. They are those of ideal, clean faces, and can be many times the measured ones, above all on diamond, SiC and nitrides.", "warnings": ["Nothing tests how far the two crystals would react in time, or whether this interface could be grown. Other faces, endings or oxygen contents can give very different values."], "caution": "Some of these results are doubtful; see the notes after them.", "substrate": {"formula": "GeSe", "space_group": "Pnma", "lattice_lengths_A": [10.904, 3.785, 4.571], "face": "(100)", "cells_in_the_ending": 1, "outer_planes_before_relaxing": "GeSe, GeSe at 2.6 Å", "on_the_relaxed_bare_face": "each element's outermost atom lies at a depth of 0.0 Å for Ge and 0.2 Å for Se", "hse06_gap_eV": 1.33, "r2scan_rvv10_gap_without_spin_orbit_coupling_eV": 1.04, "spin_orbit_coupling_included": true, "bare_ionisation_energy_eV": 4.96, "bare_electron_affinity_eV": 3.63}, "film": {"formula": "Ti3B4", "space_group": "Immm", "lattice_lengths_A": [3.033, 3.254, 13.715], "face": "(001)", "cells_in_the_ending": 1, "outer_planes_before_relaxing": "Ti, B at 0.7 Å, B at 1.7 Å, Ti at 2.5 Å", "on_the_relaxed_bare_face": "each element's outermost atom lies at a depth of 0.0 Å for Ti and 0.7 Å for B", "note": "The lattice lengths are the unstrained crystal's, and the bare levels the strained film's.", "bare_work_function_eV": 3.7}, "fit": "7 cells of Ti₃B₄(001) on 4 of GeSe(100), with [110] along [001], in 69.2 Å² and 178 atoms; the film is strained by +4.8% and −4.4% in the plane and −0.4% along its normal", "values": {"electron_barrier_eV": 0.21, "hole_barrier_eV": 1.12, "work_of_separation_J_per_m2": 1.97, "shortest_distance_across_A": 2.2, "interface_dipole_eV": -0.14}, "standard_errors": {"electron_barrier_eV": 0.2, "hole_barrier_eV": 0.2, "interface_dipole_eV": 0.2}, "definitions": {"electron_barrier_eV": "The substrate's conduction edge less the Fermi level.", "hole_barrier_eV": "The Fermi level less the substrate's valence edge.", "work_of_separation_J_per_m2": "The energy to part the interface into two relaxed slabs, with the film still strained.", "shortest_distance_across_A": "The shortest distance between an atom of the substrate and one of the film.", "interface_dipole_eV": "How far joining raises the film's levels against the substrate's, from where a common vacuum level puts them.", "standard_errors": "Rough allowances for tied endings, a field in a slab, charge in r²SCAN's bands or a semimetal's gap on the k-mesh. They aren't statistical, and leave out the method's own error."}, "search": ["the learned potential PET-MAD, with D3's dispersion, relaxed 32 placings, and has a work of separation of 2.60 J/m² for this one", "GeSe ends, before relaxing and in one cell of its face, in GeSe, GeSe at 2.6 Å", "Ti₃B₄ ends, before relaxing and in one cell of its face, in Ti, B at 0.7 Å, B at 1.7 Å, Ti at 2.5 Å"], "other_endings": [], "bonding": "shortest distance across 2.20 Å (B–Ge, the film's atom first); contacts within 1.17 times their covalent radii and 0.7 Å of both atoms' shortest: B–Ge 4.3 per nm² at 2.20–2.36 Å, B–Se 1.4 per nm² at 2.21 Å, Ti–Ge 20.2 per nm² at 2.53–2.98 Å, Ti–Se 17.3 per nm² at 2.60–2.79 Å", "structure": {"cell_A": [[0.0, 4.571, 0.0], [-15.142, 0.0, 0.0], [0.0, 0.0, 51.84]], "symbols": "Ge Se Se Ge Ge Se Se Ge Ge Se Se Ge Ge Se Se Ge Ge Se Se Ge Ge Se Se Ge Ge Se Se Ge Ge Se Se Ge Ge Se Se Ge Ge Se Se Ge Ge Se Se Ge Ge Se Se Ge Ge Se Se Ge Ge Se Se Ge Ge Se Se Ge Ge Se Se Ge Ge Se Se Ge Ge Se Se Ge Ge Se Se Ge Ge Se Se Ge Ti B B Ti B B Ti Ti B B Ti B B Ti Ti B B Ti B B Ti Ti B B Ti B B Ti Ti B B Ti B B Ti Ti B B Ti B B Ti Ti B B Ti B B Ti Ti B B Ti B B Ti Ti B B Ti B B Ti Ti B B Ti B B Ti Ti B B Ti B B Ti Ti B B Ti B B Ti Ti B B Ti B B Ti Ti B B Ti B B Ti", "substrate_atoms": 80, "positions_from_the_learned_potential_A": [[-8.52, 2.82, 6.74], [-10.41, 4.54, 6.95], [-8.52, 2.26, 9.22], [-10.41, 0.55, 9.43], [-8.52, 4.04, 12.26], [-10.41, 2.34, 12.53], [-8.52, 0.05, 14.75], [-10.41, 1.75, 15.02], [-8.52, 2.82, 17.71], [-10.41, 4.52, 17.98], [-8.52, 2.23, 20.21], [-10.41, 0.53, 20.47], [-8.52, 4.04, 23.16], [-10.41, 2.34, 23.43], [-8.52, 0.05, 25.66], [-10.41, 1.75, 25.93], [-8.73, 3.22, 28.15], [-10.47, 0.2, 28.91], [-8.49, 2.47, 31.16], [-9.97, 0.7, 31.73], [-4.74, 2.82, 6.74], [-6.63, 4.54, 6.95], [-4.73, 2.26, 9.22], [-6.63, 0.55, 9.43], [-4.73, 4.04, 12.26], [-6.62, 2.34, 12.53], [-4.73, 0.05, 14.75], [-6.62, 1.75, 15.02], [-4.73, 2.82, 17.71], [-6.62, 4.52, 17.98], [-4.73, 2.23, 20.21], [-6.62, 0.53, 20.47], [-4.73, 4.04, 23.16], [-6.62, 2.34, 23.43], [-4.73, 0.05, 25.66], [-6.62, 1.75, 25.93], [-4.57, 3.18, 28.32], [-6.65, 0.17, 28.78], [-4.84, 2.51, 31.1], [-6.37, 0.54, 31.15], [-0.95, 2.82, 6.74], [-2.84, 4.54, 6.95], [-0.95, 2.26, 9.22], [-2.84, 0.55, 9.43], [-0.95, 4.04, 12.26], [-2.84, 2.34, 12.53], [-0.95, 0.05, 14.75], [-2.84, 1.75, 15.02], [-0.95, 2.82, 17.71], [-2.84, 4.52, 17.98], [-0.95, 2.23, 20.21], [-2.84, 0.53, 20.47], [-0.95, 4.04, 23.16], [-2.84, 2.34, 23.43], [-0.95, 0.05, 25.66], [-2.84, 1.75, 25.93], [-0.91, 3.3, 28.11], [-2.78, 0.2, 28.87], [-1.19, 2.21, 31.91], [-3.33, 4.42, 31.89], [-12.31, 2.82, 6.74], [-14.2, 4.54, 6.95], [-12.3, 2.26, 9.22], [-14.2, 0.55, 9.43], [-12.3, 4.04, 12.26], [-14.2, 2.34, 12.53], [-12.3, 0.05, 14.75], [-14.2, 1.75, 15.02], [-12.3, 2.82, 17.71], [-14.2, 4.52, 17.98], [-12.3, 2.23, 20.21], [-14.2, 0.53, 20.47], [-12.3, 4.04, 23.16], [-14.2, 2.34, 23.43], [-12.3, 0.05, 25.66], [-14.2, 1.75, 25.93], [-12.37, 3.13, 28.85], [-14.24, 0.2, 28.99], [-12.14, 2.98, 31.74], [-14.23, 0.3, 31.87], [-12.05, 2.91, 45.1], [-12.04, 0.62, 44.45], [-0.15, 3.56, 43.53], [-13.13, 3.89, 42.66], [-0.15, 3.56, 41.77], [-14.21, 2.58, 40.85], [-14.21, 0.3, 40.16], [-12.05, 0.62, 38.36], [-12.04, 2.91, 37.67], [-13.12, 3.9, 36.75], [-13.12, 1.62, 35.86], [-13.12, 3.91, 34.99], [-14.2, 0.31, 34.13], [-14.18, 2.6, 33.34], [-14.21, 0.3, 45.1], [-14.21, 2.58, 44.45], [-2.31, 0.95, 43.53], [-0.15, 1.28, 42.66], [-2.31, 0.95, 41.77], [-1.23, 4.54, 40.85], [-1.23, 2.25, 40.16], [-14.21, 2.58, 38.36], [-14.21, 0.3, 37.67], [-0.15, 1.28, 36.75], [-0.15, 3.56, 35.86], [-0.14, 1.27, 34.99], [-1.24, 2.25, 34.14], [-1.21, 4.52, 33.34], [-3.39, 4.22, 45.1], [-3.39, 1.93, 44.45], [-6.64, 0.3, 43.53], [-4.47, 0.62, 42.66], [-6.64, 0.3, 41.77], [-5.55, 3.89, 40.85], [-5.56, 1.6, 40.16], [-3.39, 1.93, 38.36], [-3.39, 4.21, 37.67], [-4.48, 0.62, 36.75], [-4.48, 2.9, 35.87], [-4.49, 0.61, 34.99], [-5.58, 1.58, 34.15], [-5.59, 3.84, 33.32], [-1.23, 2.26, 45.1], [-1.23, 4.54, 44.45], [-4.47, 2.91, 43.53], [-2.31, 3.24, 42.66], [-4.47, 2.91, 41.77], [-3.39, 1.93, 40.85], [-3.39, 4.21, 40.16], [-1.23, 4.54, 38.36], [-1.23, 2.26, 37.67], [-2.31, 3.23, 36.74], [-2.32, 0.94, 35.85], [-2.33, 3.23, 34.97], [-3.43, 4.19, 34.1], [-3.45, 1.95, 33.32], [-7.72, 3.56, 45.1], [-7.72, 1.28, 44.45], [-10.96, 4.22, 43.53], [-8.8, 4.54, 42.66], [-10.96, 4.21, 41.77], [-9.88, 3.24, 40.85], [-9.88, 0.95, 40.16], [-7.72, 1.28, 38.36], [-7.72, 3.56, 37.67], [-8.8, 4.54, 36.75], [-8.8, 2.26, 35.87], [-8.8, 4.54, 34.98], [-9.85, 0.98, 34.09], [-9.85, 3.23, 33.28], [-5.56, 1.61, 45.1], [-5.56, 3.89, 44.45], [-8.8, 2.26, 43.53], [-6.64, 2.58, 42.66], [-8.8, 2.26, 41.77], [-7.72, 1.28, 40.85], [-7.72, 3.56, 40.16], [-5.56, 3.89, 38.36], [-5.56, 1.6, 37.68], [-6.64, 2.58, 36.77], [-6.64, 0.29, 35.88], [-6.65, 2.57, 35.01], [-7.71, 3.56, 34.15], [-7.71, 1.26, 33.36], [-9.88, 0.95, 45.1], [-9.88, 3.24, 44.45], [-13.13, 1.6, 43.53], [-10.96, 1.93, 42.66], [-13.13, 1.6, 41.77], [-12.04, 0.62, 40.85], [-12.05, 2.91, 40.16], [-9.88, 3.24, 38.36], [-9.88, 0.95, 37.67], [-10.96, 1.94, 36.74], [-10.96, 4.23, 35.85], [-10.94, 1.94, 34.97], [-12.03, 2.94, 34.2], [-12.05, 0.69, 33.29]], "relaxed_positions_A": [[-8.52, 2.82, 6.74], [-10.41, 4.54, 6.95], [-8.52, 2.26, 9.22], [-10.41, 0.55, 9.43], [-8.52, 4.04, 12.26], [-10.41, 2.34, 12.53], [-8.52, 0.05, 14.75], [-10.41, 1.75, 15.02], [-8.52, 2.82, 17.71], [-10.41, 4.52, 17.98], [-8.52, 2.23, 20.21], [-10.41, 0.53, 20.47], [-8.52, 4.04, 23.16], [-10.41, 2.34, 23.43], [-8.52, 0.05, 25.66], [-10.41, 1.75, 25.93], [-8.75, 3.03, 28.33], [-10.49, 0.1, 28.9], [-8.44, 2.43, 31.13], [-9.95, 0.7, 31.76], [-4.74, 2.82, 6.74], [-6.63, 4.54, 6.95], [-4.73, 2.26, 9.22], [-6.63, 0.55, 9.43], [-4.73, 4.04, 12.26], [-6.62, 2.34, 12.53], [-4.73, 0.05, 14.75], [-6.62, 1.75, 15.02], [-4.73, 2.82, 17.71], [-6.62, 4.52, 17.98], [-4.73, 2.23, 20.21], [-6.62, 0.53, 20.47], [-4.73, 4.04, 23.16], [-6.62, 2.34, 23.43], [-4.73, 0.05, 25.66], [-6.62, 1.75, 25.93], [-4.6, 3.09, 28.43], [-6.71, 0.06, 28.75], [-4.9, 2.48, 31.03], [-6.33, 0.49, 31.1], [-0.95, 2.82, 6.74], [-2.84, 4.54, 6.95], [-0.95, 2.26, 9.22], [-2.84, 0.55, 9.43], [-0.95, 4.04, 12.26], [-2.84, 2.34, 12.53], [-0.95, 0.05, 14.75], [-2.84, 1.75, 15.02], [-0.95, 2.82, 17.71], [-2.84, 4.52, 17.98], [-0.95, 2.23, 20.21], [-2.84, 0.53, 20.47], [-0.95, 4.04, 23.16], [-2.84, 2.34, 23.43], [-0.95, 0.05, 25.66], [-2.84, 1.75, 25.93], [-0.96, 3.23, 28.09], [-2.79, 0.15, 28.88], [-1.19, 2.23, 31.94], [-3.35, 4.42, 31.92], [-12.31, 2.82, 6.74], [-14.2, 4.54, 6.95], [-12.3, 2.26, 9.22], [-14.2, 0.55, 9.43], [-12.3, 4.04, 12.26], [-14.2, 2.34, 12.53], [-12.3, 0.05, 14.75], [-14.2, 1.75, 15.02], [-12.3, 2.82, 17.71], [-14.2, 4.52, 17.98], [-12.3, 2.23, 20.21], [-14.2, 0.53, 20.47], [-12.3, 4.04, 23.16], [-14.2, 2.34, 23.43], [-12.3, 0.05, 25.66], [-14.2, 1.75, 25.93], [-12.39, 3.02, 28.92], [-14.27, 0.09, 28.91], [-12.14, 2.98, 31.78], [-14.22, 0.33, 31.85], [-12.04, 2.93, 45.12], [-12.04, 0.64, 44.48], [-0.14, 3.58, 43.55], [-13.12, 3.91, 42.69], [-0.14, 3.58, 41.79], [-14.2, 2.6, 40.87], [-14.2, 0.32, 40.18], [-12.04, 0.64, 38.38], [-12.03, 2.93, 37.69], [-13.11, 3.92, 36.77], [-13.11, 1.63, 35.87], [-13.11, 3.93, 35.0], [-14.19, 0.32, 34.11], [-14.17, 2.63, 33.36], [-14.2, 0.32, 45.12], [-14.2, 2.6, 44.48], [-2.3, 0.97, 43.55], [-0.14, 1.3, 42.69], [-2.3, 0.97, 41.79], [-1.22, 4.56, 40.87], [-1.22, 2.27, 40.18], [-14.2, 2.6, 38.38], [-14.2, 0.32, 37.69], [-0.14, 1.3, 36.76], [-0.13, 3.59, 35.87], [-0.13, 1.29, 34.99], [-1.24, 2.26, 34.15], [-1.22, 4.53, 33.36], [-3.38, 4.24, 45.12], [-3.38, 1.95, 44.48], [-6.63, 0.32, 43.55], [-4.46, 0.64, 42.69], [-6.63, 0.32, 41.79], [-5.55, 3.91, 40.87], [-5.55, 1.62, 40.18], [-3.38, 1.95, 38.38], [-3.38, 4.23, 37.69], [-4.47, 0.64, 36.76], [-4.48, 2.92, 35.87], [-4.48, 0.64, 35.0], [-5.57, 1.61, 34.15], [-5.59, 3.87, 33.32], [-1.22, 2.28, 45.12], [-1.22, 4.56, 44.48], [-4.46, 2.93, 43.55], [-2.3, 3.26, 42.69], [-4.46, 2.93, 41.79], [-3.38, 1.95, 40.87], [-3.38, 4.23, 40.18], [-1.22, 4.56, 38.38], [-1.22, 2.27, 37.69], [-2.31, 3.25, 36.76], [-2.32, 0.95, 35.87], [-2.32, 3.26, 34.99], [-3.42, 4.22, 34.11], [-3.45, 1.97, 33.33], [-7.71, 3.58, 45.12], [-7.71, 1.3, 44.48], [-10.95, 4.24, 43.55], [-8.79, 4.56, 42.69], [-10.95, 4.23, 41.79], [-9.87, 3.26, 40.87], [-9.87, 0.97, 40.18], [-7.71, 1.3, 38.38], [-7.71, 3.58, 37.7], [-8.79, 4.56, 36.76], [-8.79, 2.27, 35.87], [-8.79, 4.56, 35.0], [-9.85, 0.98, 34.1], [-9.81, 3.25, 33.29], [-5.55, 1.63, 45.12], [-5.55, 3.91, 44.48], [-8.79, 2.28, 43.55], [-6.63, 2.6, 42.69], [-8.79, 2.28, 41.79], [-7.71, 1.3, 40.87], [-7.71, 3.58, 40.18], [-5.55, 3.91, 38.38], [-5.55, 1.62, 37.7], [-6.63, 2.6, 36.78], [-6.63, 0.31, 35.88], [-6.64, 2.59, 35.02], [-7.7, 3.58, 34.15], [-7.69, 1.26, 33.38], [-9.87, 0.97, 45.12], [-9.87, 3.26, 44.48], [-13.12, 1.62, 43.55], [-10.95, 1.95, 42.69], [-13.12, 1.62, 41.79], [-12.03, 0.64, 40.87], [-12.04, 2.93, 40.18], [-9.87, 3.26, 38.38], [-9.87, 0.97, 37.69], [-10.95, 1.95, 36.76], [-10.94, 4.25, 35.86], [-10.93, 1.95, 34.98], [-12.01, 2.95, 34.2], [-12.03, 0.7, 33.31]], "largest_force_eV_per_A": 0.076}, "notes_on_the_results": {"warnings": ["The Fermi level has reached r²SCAN's own conduction band, whose carriers hold it back, so the barriers are less sure. The edges are read just behind the relaxed atoms.", "The calculated cell of GeSe differs in shape from its measured one by over 5%, so the fit and the strains may not be the real crystal's."]}, "run_times": ["structure search with the learned potential PET-MAD and D3 (178 atoms): 171 s on 16 vCPUs (Intel Xeon).", "r²SCAN+rVV10 potentials and edges of a bulk crystal in our DFT code (8 atoms): 7 s on 16 vCPUs (AMD EPYC).", "HSE06 band edges of a bulk crystal in our DFT code (8 atoms): 10 s on 16 vCPUs (AMD EPYC).", "r²SCAN+rVV10 relaxation of a slab in our DFT code, 3 runs (80 to 178 atoms): 65 to 1,734 s each on 16 vCPUs (AMD EPYC, Intel Xeon).", "r²SCAN+rVV10 single point of a slab in our DFT code, 3 runs (80 to 178 atoms): 91 to 725 s each on 16 vCPUs (Intel Xeon)."]}